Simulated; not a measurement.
{"formula": "Rb3NaCe3Se8", "space_group": "R-3m", "property": "Bader charges", "method": {"name": "r²SCAN+rVV10, with Bader's analysis of the density", "program": "our DFT code", "known_error": "In our tests on over 100 crystals, our DFT code's and VASP's mean charges of an element differed by 0.01 e in the median, and by about 0.3 e at most, in perchlorates, where our DFT code's match a calculation with all the electrons."}, "notes": ["Sites are numbered by element in the order of the structure's list, and are given only where an element's atoms differ by 0.05 e or more.", "A Bader charge is not an oxidation state: in a salt it's usually smaller, and in an alloy it also counts how the atoms share the space.", "Our own script averages the atoms' charges, and gives any maximum of the density on a bond between two like atoms of a non-metal or metalloid to those atoms.", "The remaining notes are on the crystal's structure and ground state.", "r²SCAN leaves the 4f electron of trivalent Ce at the Fermi level, which can make an insulator a metal. A partly filled 4f shell has several states in r²SCAN, and a calculation can end in one that is up to 0.1 eV per atom above the lowest."], "caution": "The crystal's structure or ground state is in some doubt; see the notes after the results.", "structure": {"cell": {"a": 8.516, "c": 23.52}, "sites": [["Rb", "9d", 0.5, 0, 0.5], ["Na", "3a", 0, 0, 0], ["Ce", "9e", 0.5, 0, 0], ["Se", "6c", 0, 0, 0.2664], ["Se", "18h", 0.1563, 0.8437, 0.6018]], "relaxed_in": "r²SCAN+rVV10", "starting_structure": "a calculated one from the Alexandria database"}, "values": {"mean_charges_e": {"Rb": 0.81, "Na": 0.85, "Ce": 1.86, "Se": -1.1}, "charges_of_unlike_sites_e": {"Se1": -1.15, "Se2": -1.09}, "mean_basin_volumes_Å3": {"Rb": 29.7, "Na": 9.6, "Ce": 19.8, "Se": 40.5}}, "ground_state": {"method": "r²SCAN+rVV10", "program": "our DFT code", "energy_above_hull_meV_per_atom": 73, "magnetic_order": "none"}, "notes_on_the_results": {"notes": ["The basins leave out 2% of the cell, where the density is under 0.001 electrons per bohr³.", "The remaining notes are on the crystal's structure and ground state.", "At its size, the gap in r²SCAN+rVV10 is typically 20 to 40% too narrow, by our tests, and can be under half the real one.", "Its Ce comes out tetravalent, with no moment, which is doubtful in a compound without N, O, F or Cl: in our tests Ce was trivalent in all 30 such compounds that had a gap and a measured structure, though most of their formulas ask for that. So the real crystal, if it exists, may have moments on Ce, and then a narrower gap or none, whatever the method's usual error."]}, "run_times": {"this_property": ["Our DFT code, r²SCAN+rVV10 single point with Bader charges (15 atoms, 108 k-points): 1.8 min on 4 vCPUs (Intel Xeon)."]}}